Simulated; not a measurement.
{"formula": "SrMg6Ag6", "space_group": "Immm", "property": "plasma frequency and Fermi velocity", "method": {"name": "r²SCAN", "program": "The DFT code and BoltzTraP2 26.3.1", "known_error": "In our tests on 28 metals, its plasma frequencies missed the measured ones by 13% in the median and were mostly too high, most of all in the magnets Fe and FeSn, at 1.7 and 2.6 times the measured."}, "notes": ["BoltzTraP2 interpolated the bands from 7480 irreducible k-points. The sums over the Fermi surface are at 300 K, without spin–orbit coupling. The plasma frequency is Drude's, unscreened. All electrons are taken to have one mean free path λ, which isn't calculated. Correlations that make electrons heavier are left out."], "structure": {"cell": {"a": 5.573, "b": 9.668, "c": 9.959}, "sites": [["Sr", "2a", 0, 0, 0], ["Mg", "4g", 0, 0.3463, 0], ["Mg", "4i", 0, 0, 0.3517], ["Mg", "4j", 0.5, 0, 0.2045], ["Ag", "4h", 0, 0.2749, 0.5], ["Ag", "8k", 0.25, 0.25, 0.25]], "relaxed_in": "r²SCAN", "starting_structure": "a calculated one from the Alexandria database"}, "values": {"plasma_frequency_eV": 5.32, "rms_fermi_velocity_1e5_m_per_s": 7.52, "resistivity_times_mean_free_path_1e-16_ohm_m2": 14.3, "lowest_plasma_frequency_eV": 5.08, "highest_plasma_frequency_eV": 5.71, "resistivity_times_mean_free_path_along_best_axis_1e-16_ohm_m2": 12.6, "resistivity_times_mean_free_path_along_worst_axis_1e-16_ohm_m2": 16.2}, "ground_state": {"method": "r²SCAN", "program": "dft", "energy_above_hull_meV_per_atom": 51, "magnetic_order": "none"}, "notes_on_the_results": {"notes": ["The plasma frequency is 5.71 eV along b, 5.15 along a and 5.08 along c, with a root mean square of 5.32. On their own k-mesh, these sums have 0.40 states per eV and atom at the Fermi level.", "The resistivity times λ is 12.6 × 10⁻¹⁶ Ω m² along b, 14.6 along a and 16.2 along c, with a harmonic mean of 14.3."]}, "run_times": {"this_property": ["r²SCAN single point with band energies, 21 runs (13 atoms, 160 k-points): from 11 s (bands at 59 k-points) to 2.0 min (bands at 831 k-points) on 16 vCPUs (Intel Xeon), summing to 18 min.", "BoltzTraP2, band interpolation and Boltzmann transport, 5 runs (13 atoms): from 7 s (9 bands, 59 irreducible k-points) to 48 s (10 bands, 2,702 irreducible k-points) on 4 vCPUs (AMD EPYC), summing to 84 s.", "BoltzTraP2, band interpolation and Boltzmann transport (13 atoms, 10 bands, 7,480 irreducible k-points): 3.3 min on 32 vCPUs (AMD EPYC).", "Together these used 6.6 vCPU-hours."]}}